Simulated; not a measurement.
{"formula": "La4Bi2SbTe", "space_group": "P2/m", "property": "optical response and colour of a metal", "method": {"name": "r²SCAN+rVV10", "program": "dft", "known_error": "In our tests on 21 metals, its reflectance near 633 nm missed the measured one by 4 percentage points in the median, but by 19 to 28 in copper, TiN and AuAl₂, and in an earlier test by 38 in VN."}, "notes": ["The spectrum is that of independent particles, without local fields or spin–orbit coupling. The free electrons' damping isn't calculated, but taken as 0.1 eV. The transitions between bands are smeared by 0.1 eV, and their lifetimes, which would smooth peaks and dips, are left out.", "A reflectance is a flat surface's at normal incidence, and the colour is that of its mirror reflection in daylight. They and ε are means over polarisations. The film is free-standing and has that mean ε, and the sunlight is AM1.5G. The sphere is far smaller than the wavelength, and a value for a range is a mean over photon energy.", "r²SCAN+rVV10 misplaces the f levels of La, so the transitions from or to them are unreliable.", "The lowest plasmon is taken as the first energy at which ε₁ rises through zero with an ε₂ under 2, or under 5 if that zero is sharp. The strongest peak of energy loss can lie far higher."], "structure": {"cell": {"a": 8.028, "b": 4.642, "c": 8.036, "beta": 109.47}, "sites": [["La", "2m", 0.2522, 0, 0.7542], ["La", "2n", 0.2493, 0.5, 0.2459], ["Bi", "1a", 0, 0, 0], ["Bi", "1f", 0, 0.5, 0.5], ["Sb", "1e", 0.5, 0.5, 0], ["Te", "1g", 0.5, 0, 0.5]], "relaxed_in": "r²SCAN+rVV10", "starting_structure": "a calculated one from the Alexandria database"}, "values": {"unscreened_plasma_energy_of_free_electrons_eV": 3.02, "polarisation_of_plasmon_and_onset": "none, as they are those of the mean ε", "lowest_plasmon_eV": 0.85, "interband_onset_eV": null, "width_of_clear_window_above_plasmon_eV": 0.27, "reflectance_percent": {"450 nm": 36, "550 nm": 36, "633 nm": 36, "650 nm": 36}, "permittivity_at_633_nm": {"ε1": 10, "ε2": 9.4}, "interband_ε2": {"0.5 eV": 1.2, "0.75 eV": 0.37, "1 eV": 0.4, "1.25 eV": 2.7, "1.5 eV": 5.9, "2 eV": 9.3, "3 eV": 11, "5 eV": 10}, "colour_CIELAB": {"L*": 67, "a*": 0, "b*": 0, "C*": 0}, "sunlight_absorbed_by_an_opaque_piece_percent": 63, "daylight_through_a_10_nm_film_percent": 39, "width_of_hyperbolic_range_eV": 0.0, "absorption_of_a_small_sphere_in_water_um2_per_um3": {"400 to 700 nm": 11, "700 to 1350 nm": 3.1}, "mean_interband_ε2_from_800_to_2500_nm": 1.9}, "ground_state": {"method": "r²SCAN+rVV10", "program": "dft", "energy_above_hull_meV_per_atom": 4, "magnetic_order": "none"}, "notes_on_the_results": {"notes": ["With the transitions between bands, the lowest plasmon lies at 0.85 eV, where the mean ε₁ rises through zero and ε₂, with the free electrons' part, is 1.8.", "Up to 8 eV, the mean ε₂ of the transitions between bands has local peaks of 12 at 3.5 eV and 10 at 5.0 eV. It is already over 1 at 0.3 eV, the lowest energy that is looked at, so no onset is given. But it falls under 1 higher up. Counting only energies below 5 eV, it stays there longest from 0.53 eV, and that stretch ends at 1.11 eV. It stays under 1 from the plasmon up to 1.11 eV, which is a clear window of 0.27 eV.", "Between 0.5 and 5 eV, a small sphere of it in water absorbs with its most prominent peak at 0.76 eV, where its cross-section for each volume is 34 μm² per μm³ and ε is −3.4 + 2.3i for the polarisation that absorbs most. By 5 eV that cross-section has risen further, to 44. The sphere's plasmon needs ε₁ near −3.5 and a small ε₂.", "From 5.08 eV to 5.34 eV, ε₁ is negative for one polarisation and positive for another. But to count as hyperbolic it has to be larger in size than ε₂ in both, and no such range is 0.05 eV wide. Within that stretch it comes nearest at 5.13 eV, where ε is −0.29 + 10i at 24° from a and 0.25 + 9.5i along b."]}, "run_times": {"this_property": ["r²SCAN+rVV10 single point with independent-particle optics (8 atoms, 240 k-points, 120-point k-mesh for the optics, 177 bands, k·p interpolation between the k-points): 53 s on 16 vCPUs (AMD EPYC)."]}}